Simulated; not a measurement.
{"what": "The least recoil energy that knocks Hf off a surface, as in sputtering and in the ion step of plasma atomic layer etching", "surface": "bare monoclinic HfO₂(-111), then modified (O replaced by 2 Br: 4 in the cell, or 3.1 per nm²)", "kick": "It's given to the Hf atom, along the outward normal.", "series": "Other records change the material, its ending, the modifier, its coverage, the kicked atoms or the angle.", "method": "Born–Oppenheimer molecular dynamics in plane-wave PAW DFT, with r²SCAN in VASP, a cutoff of 400 eV and no dipole correction. It has Γ alone, Gaussian smearing of 0.08 eV, whose free energy it follows, and the PAW files Br, Hf_pv and O.", "search": "The kicked atoms are given one common velocity, and the rest start still, at 0 K. Velocity Verlet moves them on VASP's forces, with no thermostat and a time step that keeps each move under about 0.1 Å. As bonds stretch, the electrons are solved again from spin-polarised starts, and a lower state is taken. A trial near the threshold then goes back to about where that state became the lower. The energy that it still gains is added to the outward motion of the kicked atoms and their ligands. A trial ends once the leading atom has turned back, or has come clear, with whatever it carries, by 2.5 Å more than the covalent radii's sum and at least 4 Å, or by 0.8 Å less once it's over the whole slab and pulled by under 0.2 eV/Å. One that does neither in 1.6 ps or 700 steps, or that nears the slab's next image, counts as not leaving. One that is clear counts as leaving if it has energy to spare. That is its kinetic energy along the normal, less the binding that remains and the numerical drift of the total energy, of which a hot molecule, or one with atoms that weren't kicked, is charged only its rise's share. The binding comes from the slab and the fragment calculated apart, each neutral and as it stands. Kicks are tried until one that takes it off and one that doesn't lie within 6%. That assumes that a stronger kick never does less, which can fail where the atom runs into others or can take them with it. Where that seemed likely, a weaker kick was tried too.", "limits": "This is one site and one direction, and counts only the first flight. What leaves is taken to be neutral, and the electrons stay in their lowest state that was found. Their total spin is free to change, which a real flight may be too quick for, and would then cost more. There are no vibrations, which would spread the threshold, and no spin–orbit coupling, which would lower it for a heavy open-shell atom. It isn't the ion energy at which sputtering begins, since an ion passes on only part of its energy, and that has to be turned outwards.", "check_against_measurements": "Three thresholds in r²SCAN were checked against electron-beam damage. A threshold's largest part is the energy to free an atom, which was checked by 24 elements' cohesive energies, without zero-point or spin–orbit terms. In r²SCAN those are a mean of 0.36 eV (6%) off, and the differences between elements 0.51 eV (25%), of which 94% have the right sign. The three thresholds meet the marks that were set beforehand, and those differences miss theirs, of 20%. Neither check has a surface of this sort, so it's unchecked.", "slab": "Hf₃₆Br₈O₆₈, over 131 Å². The slab was cut from the bulk crystal, with 3 trilayers, of which the lowest is held. Its back is bare and relaxed. The modified layer is the lowest, in r²SCAN+rVV10 in our DFT code, of those that learned potentials proposed after 8,916 trial structures. A plasma leaves a layer that is less ordered, and often thicker. Its lattice is r²SCAN+rVV10's, from our DFT code. Its free atoms were relaxed in r²SCAN in VASP, to a largest force of 0.04 eV/Å.", "threshold_in_r²SCAN": {"eV": 17.4, "between_eV": [17.29, 18.24], "found": "where the spare energy vanishes, by interpolation", "the_Hf_leaves_just_above_it_as": "HfBr₂O"}, "the_kicked_atoms": {"about": "In r²SCAN, before the kick. Bonds are judged by distance, up to 1.25 times the covalent radii's sum, but none is counted between a compound's cations, and only one for an H on a non-metal. Bader's charges scatter by about 0.1 e between like atoms.", "kicked_mass_Da": 178.5, "depth_of_the_Hf_under_the_highest_atom_Å": 2.43, "bonds_to_the_rest_Å": {"Hf–O": [2.03, 2.11, 2.12, 2.13, 2.16], "Hf–Br": [2.66, 2.93]}, "in_the_way": "Going straight, a kicked Hf would pass 2.17 Å from Br 107. They're 2.93 Å apart at rest, and their covalent radii sum to 2.95. That atom is carried off too.", "Bader_charges_e": {"the_kicked_Hf": 2.56, "mean_of_the_atoms_that_hold_it": {"Br": -0.62, "O": -1.29}}, "the_slab's_gap_on_these_k_points_eV": 3.29}, "frozen_removal_energy": {"about": "The energy to take the kicked atoms far away with every atom frozen, theirs and the slab's, as single points on the r²SCAN structure. The slab and the free atoms are each neutral, and each the lowest that a few starting spins led to. The other methods start from r²SCAN's electronic states, and only rVV10 has long-range dispersion. Nothing relaxes, so it's more than a desorption energy.", "eV": {"r²SCAN": 23.29, "r²SCAN+rVV10": 23.64, "PBEsol": 23.21, "RPBE": 20.78, "HSE06": 23.46}, "the_methods": "agree that it costs energy", "spread_eV": 2.86, "spread_%_of_r²SCAN's": 12.3, "moments_in_r²SCAN_μB": {"free Hf": 2, "the slab that is left": 4.0}}, "trials_in_r²SCAN": [{"kick_eV": 14.7, "outcome": "the Hf turned back", "after_fs": 390, "steps_calculated": 133, "highest_rise_Å": 2.59, "drift_of_the_total_energy_%_of_the_kick": 3.8}, {"kick_eV": 17.29, "outcome": "HfBr₂O comes clear, but would fall back", "after_fs": 1212, "steps_calculated": 452, "highest_rise_Å": 6.35, "kinetic_energy_along_the_normal_eV": 0.0, "binding_that_remains_eV": -0.02, "spare_eV": -0.25, "drift_of_the_total_energy_%_of_the_kick": 10.1}, {"kick_eV": 18.24, "outcome": "HfBr₂O leaves", "after_fs": 366, "steps_calculated": 127, "highest_rise_Å": 5.0, "binding_that_remains_eV": 0.16, "spare_eV": 1.31, "drift_of_the_total_energy_%_of_the_kick": 3.5}, {"kick_eV": 18.97, "outcome": "HfBr₂O leaves", "after_fs": 354, "steps_calculated": 124, "highest_rise_Å": 5.32, "binding_that_remains_eV": 0.11, "spare_eV": 1.96, "drift_of_the_total_energy_%_of_the_kick": 3.5}, {"kick_eV": 23.85, "outcome": "HfBr₂O leaves", "after_fs": 189, "steps_calculated": 80, "highest_rise_Å": 4.86, "kinetic_energy_along_the_normal_eV": 5.85, "binding_that_remains_eV": 0.14, "spare_eV": 5.46, "gained_by_changes_of_spin_state_eV": 0.01, "drift_of_the_total_energy_%_of_the_kick": 1.6}, {"kick_eV": 32.91, "outcome": "HfBrO leaves", "after_fs": 164, "steps_calculated": 96, "highest_rise_Å": 5.82, "kinetic_energy_along_the_normal_eV": 10.31, "binding_that_remains_eV": 0.21, "spare_eV": 9.79, "gained_by_changes_of_spin_state_eV": 0.01, "drift_of_the_total_energy_%_of_the_kick": 1.4}], "the_slowest_flight_that_left": {"about": "In r²SCAN, after the kick of 18.24 eV. The rise, the kinetic energy and the pull are along the normal, for the centre of mass of the kicked atoms with any ligands that hung on them, less any that have broken away. Their moment is that within the PAW spheres, which hold only part of it.", "columns": ["fs", "rise_Å", "kinetic_energy_eV", "the_cell's_potential_energy_eV", "pull_back_eV_per_Å", "moment_μB"], "rows": [[13.35, 0.58, 16.03, 2.09, 6.92, 0.0], [24.68, 1.02, 12.34, 4.85, 8.99, 0.0], [40.73, 1.55, 8.04, 6.74, 7.0, 0.0], [58.73, 2.02, 5.01, 8.58, 6.21, 0.0], [85.73, 2.54, 2.35, 11.32, 1.53, 0.0], [121.73, 3.03, 1.19, 12.28, -0.63, 0.0], [172.72, 3.52, 0.39, 11.66, 2.44, 0.0], [271.72, 4.02, 0.72, 13.08, -3.93, 0.0], [316.24, 4.51, 1.39, 13.29, 1.15, 0.0], [365.6, 5.0, 0.82, 13.26, -0.78, 0.0]], "hardest_pull_eV_per_Å": 8.99, "at_a_rise_of_Å": 1.02, "as_HfBr₂O_comes_clear": {"angle_from_the_normal_deg": 15, "kinetic_energy_of_its_sideways_motion_eV": 0.13, "kinetic_energy_of_its_rotation_and_vibration_eV": 1.81, "kinetic_energy_of_the_slab_eV": 1.92, "largest_move_of_an_atom_of_the_slab_Å": 0.75}}, "least_energy_of_a_particle_that_could_give_the_kick": {"about": "By the kinematics of one elastic head-on collision, from the r²SCAN threshold. They hold only for one direct hit from behind the atom, as by an electron that has crossed a thin foil, and aren't thresholds for a plasma's ions.", "an_ion_eV": {"He": 203.0, "Ne": 47.8, "Ar": 29.2, "Kr": 20.1, "Xe": 17.9}, "an_electron_keV": 797.0}, "tests_of_the_method": {"The frozen removal energy in r²SCAN on a shifted 2×2 mesh": {"eV": 23.32, "difference_eV": 0.03, "difference_%": 0.1}, "The frozen removal energy in r²SCAN with harder or semicore PAW files at 600 eV": {"eV": 23.14, "difference_eV": -0.15, "difference_%": -0.7}}, "structure": {"about": "In Å, with atoms counted from 0.", "cell": [[11.87, 0.0, 0.0], [-4.945, 11.033, 0.0], [0.0, 0.0, 24.3]], "symbols": ["O", "O", "O", "O", "O", "O", "O", "O", "O", "Hf", "Hf", "Hf", "O", "O", "O", "Hf", "Hf", "Hf", "Hf", "Hf", "Hf", "O", "O", "O", "Hf", "Hf", "Hf", "O", "O", "O", "O", "O", "O", "O", "O", "O", "O", "O", "O", "O", "O", "O", "O", "O", "O", "Hf", "Hf", "Hf", "O", "O", "O", "Hf", "Hf", "Hf", "Hf", "Hf", "Hf", "O", "O", "O", "Hf", "Hf", "Hf", "O", "O", "O", "O", "O", "O", "O", "O", "O", "O", "O", "O", "O", "O", "O", "O", "O", "O", "Hf", "Hf", "Hf", "O", "O", "Hf", "Hf", "Hf", "Hf", "Hf", "Hf", "O", "O", "O", "Hf", "Hf", "Hf", "O", "O", "O", "O", "Br", "O", "Br", "O", "Br", "Br", "Br", "Br", "Br", "Br"], "positions": [[-3.286, 10.529, 2.0], [2.319, 6.852, 2.0], [7.924, 3.174, 2.0], [4.985, 4.093, 2.448], [10.59, 0.416, 2.448], [-0.62, 7.771, 2.448], [4.385, 0.5, 2.553], [5.045, 7.855, 2.553], [-1.22, 4.177, 2.553], [-1.768, 9.662, 2.904], [3.837, 5.984, 2.904], [9.442, 2.306, 2.904], [2.559, 4.306, 2.949], [8.164, 0.628, 2.949], [-3.046, 7.983, 2.949], [3.79, 2.556, 3.16], [4.451, 9.911, 3.16], [-1.815, 6.234, 3.16], [0.645, 3.773, 3.445], [6.25, 0.095, 3.445], [6.91, 7.45, 3.445], [1.771, 1.988, 3.136], [2.431, 9.343, 3.136], [8.036, 5.665, 3.136], [0.579, 0.316, 3.425], [1.239, 7.671, 3.425], [6.844, 3.994, 3.425], [5.826, 2.098, 3.943], [6.486, 9.454, 3.943], [0.221, 5.776, 3.943], [0.09, 9.564, 4.154], [5.695, 5.886, 4.154], [-0.571, 2.208, 4.154], [-2.697, 10.416, 4.492], [2.908, 6.738, 4.492], [8.513, 3.06, 4.492], [3.714, 2.896, 5.11], [4.401, 10.241, 5.12], [-1.878, 6.562, 5.132], [1.014, 3.846, 5.5], [6.632, 0.152, 5.496], [7.313, 7.51, 5.512], [0.232, 0.271, 5.726], [0.903, 7.649, 5.743], [6.502, 3.963, 5.724], [5.465, 2.039, 6.035], [6.175, 9.356, 6.015], [-0.137, 5.728, 6.065], [4.217, 0.426, 6.238], [4.891, 7.774, 6.191], [-1.376, 4.085, 6.284], [0.373, 9.618, 6.3], [5.978, 5.932, 6.3], [-0.282, 2.254, 6.277], [-2.686, 10.862, 6.452], [2.935, 7.195, 6.452], [8.538, 3.468, 6.481], [-1.564, 9.05, 6.54], [4.048, 5.378, 6.543], [9.671, 1.654, 6.529], [2.766, 3.809, 6.724], [8.386, 0.107, 6.722], [-2.789, 7.458, 6.783], [1.747, 1.836, 7.049], [2.472, 9.202, 7.069], [8.07, 5.463, 7.073], [1.645, 5.626, 7.251], [7.234, 1.916, 7.203], [-3.97, 9.292, 7.276], [4.439, 2.93, 7.547], [5.166, 10.189, 7.575], [-1.118, 6.571, 7.619], [0.465, 10.006, 8.347], [6.05, 6.442, 8.356], [-0.268, 2.637, 8.398], [-2.417, 10.969, 8.576], [3.247, 7.26, 8.577], [8.881, 3.375, 8.674], [2.363, 3.678, 8.82], [8.17, 0.13, 8.842], [-3.232, 7.352, 8.87], [1.51, 1.706, 9.164], [2.136, 9.04, 9.158], [7.755, 5.382, 9.122], [0.177, 0.166, 9.457], [6.451, 3.836, 9.142], [2.05, 5.699, 9.41], [7.367, 1.998, 9.392], [-3.576, 9.35, 9.433], [4.47, 3.244, 9.547], [5.221, 10.449, 9.511], [-1.098, 6.973, 9.739], [5.551, 1.333, 9.274], [6.355, 8.774, 9.803], [0.113, 5.136, 9.658], [-0.722, 10.882, 9.799], [4.909, 7.167, 9.874], [-1.198, 3.683, 9.805], [4.085, 5.201, 9.82], [3.276, 1.697, 10.195], [3.944, 9.029, 10.166], [-2.358, 5.3, 10.121], [-5.793, 2.741, 11.859], [0.9, 7.5, 9.417], [8.93, 10.347, 11.849], [-1.531, 8.946, 9.737], [4.448, 12.557, 11.259], [2.791, 6.704, 11.85], [0.614, 2.82, 11.569], [-0.935, 6.993, 12.308], [1.151, 10.084, 11.51], [6.763, 6.245, 11.548]], "held_atoms": [0, 1, 2, 3, 4, 5, 6, 7, 8, 9, 10, 11, 12, 13, 14, 15, 16, 17, 18, 19, 20, 21, 22, 23, 24, 25, 26, 27, 28, 29, 30, 31, 32, 33, 34, 35], "kicked_atoms": [96], "direction_of_the_kick": [0, 0, 1], "moves_of_over_0.2_Å_by_the_end_of_the_trial_at_18.24_eV": {"O 44": [0.09, -0.07, 0.2], "O 65": [0.2, 0.0, -0.11], "O 69": [0.14, 0.03, 0.16], "O 70": [0.11, 0.24, -0.11], "O 72": [-0.09, -0.16, 0.12], "O 73": [0.04, -0.31, -0.06], "O 79": [-0.03, -0.28, 0.07], "O 84": [0.03, 0.19, -0.1], "O 85": [0.06, -0.14, 0.36], "Hf 89": [-0.06, 0.16, 0.2], "Hf 90": [0.11, 0.2, -0.15], "Hf 91": [-0.12, -0.03, 0.17], "O 93": [-0.2, 0.31, 0.18], "Hf 96": [-1.59, -0.2, 5.0], "O 98": [-0.59, -0.04, 0.46], "O 100": [-2.06, -1.1, 4.18], "Br 102": [-0.55, 0.08, 0.28], "O 103": [-0.01, -0.05, 0.38], "Br 104": [0.17, 0.09, 0.1], "Br 107": [0.58, 0.77, 5.47], "Br 109": [-0.32, -0.01, 0.17], "Br 110": [0.23, -0.08, -0.04], "Br 111": [-1.15, 0.88, 3.82]}}, "run_times": ["r²SCAN relaxation in VASP (112 atoms): 669 s on 32 vCPUs (Intel Xeon).", "single point in VASP (r²SCAN), 11 runs (108 to 112 atoms): 118 to 2,868 s each on 32 vCPUs (AMD EPYC, Intel Xeon).", "single points of a free atom or molecule in VASP, in several spin states (r²SCAN), 7 runs (1 to 4 atoms): 131 to 1,190 s each on 16 vCPUs (AMD EPYC, Intel Xeon).", "a leg of a r²SCAN trajectory in VASP, 22 runs (112 atoms): 727 to 5,058 s each on 32 vCPUs (AMD EPYC, Intel Xeon).", "single points in VASP (r²SCAN, r²SCAN+rVV10, PBEsol, RPBE), 2 runs (111 to 112 atoms): 282 to 488 s each on 32 vCPUs (AMD EPYC).", "single points of a free atom or molecule in VASP, in several spin states (r²SCAN, r²SCAN+rVV10, PBEsol, RPBE) (1 atoms): 642 s on 16 vCPUs (AMD EPYC).", "r²SCAN single point in VASP, with Bader's charges by critic2 (112 atoms): 385 s on 32 vCPUs (AMD EPYC).", "single points in VASP (r²SCAN, HSE06), 2 runs (111 to 112 atoms): 1,345 to 2,503 s each on 32 vCPUs (AMD EPYC).", "single points of a free atom or molecule in VASP, in several spin states (r²SCAN, HSE06) (1 atoms): 798 s on 16 vCPUs (Intel Xeon)."]}